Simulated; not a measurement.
{"formula": "Sr2Au3GaSn4", "space_group": "P-4m2", "property": "electric field gradients and quadrupole couplings", "method": {"name": "r²SCAN", "program": "dft", "known_error": "These runs use's own PAW data, which differ from the ground state's."}, "notes": ["The gradients are for atoms at rest. Vzz is the tensor's principal value of largest size. A coupling is the size of eQVzz/h, for the isotope's tabulated quadrupole moment Q (Stone, IAEA, INDC(NDS)-0833, 2021). A site's number counts its element's sites in the structure's order.", "Spin–orbit coupling is left out, which can move the gradients at and beside Au and Sn. In our tests it moved some heavy elements' by next to nothing, and Bi's in Bi₂Se₃ by over half.", "The remaining notes are on the crystal's structure and ground state.", "r²SCAN puts grey tin, the reference for Sn, about 0.1 eV per atom too far below white tin, the metal (against the real difference in Mehl et al., arXiv:2010.07168). So a metal's formation energy can be about 0.1 eV too high for each Sn atom, as our fit to measured intermetallics also finds, with a wide scatter. That changes its energy above the hull only where elemental Sn is a competing phase."], "caution": "Some of these results are doubtful; see the notes after them.", "values": {"sites": {"Sr": {"Vzz_1e21_V_per_m2": 2.48, "asymmetry": 0.51, "isotope": "87Sr", "quadrupole_coupling_size_MHz": 18.3, "highest_NQR_line_MHz": 2.98}, "Au1": {"Vzz_1e21_V_per_m2": -13.6, "asymmetry": 0.0, "Vzz_axis": "along c", "isotope": "197Au", "quadrupole_coupling_size_MHz": 180, "highest_NQR_line_MHz": 89.9}, "Au2": {"Vzz_1e21_V_per_m2": -10.3, "asymmetry": 0.15, "Vzz_axis": "along c (towards a neighbouring Sn)", "isotope": "197Au", "quadrupole_coupling_size_MHz": 137, "highest_NQR_line_MHz": 68.7}, "Ga": {"Vzz_1e21_V_per_m2": -6.12, "asymmetry": 0.0, "isotope": "69Ga", "quadrupole_coupling_size_MHz": 25.3, "highest_NQR_line_MHz": 12.7}, "Sn1": {"Vzz_1e21_V_per_m2": -13.9, "asymmetry": 0.0}, "Sn2": {"Vzz_1e21_V_per_m2": -14.2, "asymmetry": 0.0}, "Sn3": {"Vzz_1e21_V_per_m2": 5.66, "asymmetry": 0.71}}}, "structure": {"cell": {"a": 4.64, "c": 11.667}, "sites": [["Sr", "2g", 0, 0.5, 0.2453], ["Au", "1a", 0, 0, 0], ["Au", "2g", 0, 0.5, 0.6392], ["Ga", "1b", 0.5, 0.5, 0], ["Sn", "1c", 0.5, 0.5, 0.5], ["Sn", "1d", 0, 0, 0.5], ["Sn", "2g", 0, 0.5, 0.8684]], "relaxed_in": "r²SCAN", "starting_structure": "a calculated one from the Alexandria database"}, "ground_state": {"method": "r²SCAN", "program": "dft", "energy_above_hull_meV_per_atom": 7, "magnetic_order": "none"}, "notes_on_the_results": {"notes": ["By Löwdin's projections in the DFT code, Au1's d orbitals hold 9.65 electrons, and dxy + dx²−y² − (dxz + dyz)/2 − dz² is +0.01, with z along the axis of Vzz; Au2's d orbitals hold 9.62 electrons, and dxy + dx²−y² − (dxz + dyz)/2 − dz² is +0.01, with z along the axis of Vzz. These counts move charge from anions to cations, so they compare only between sites with like neighbours, and to about 0.03 electron. A positive imbalance makes Vzz more positive, but uneven p orbitals, which aren't counted, often outweigh it.", "The gradient at Au1 and Au2 is less sure than the known error says. Those of linear gold(I) were 11 to 38% too small, and those of square-planar gold(III) up to 1.9 mm/s off, most of all where the measured one is near zero.", "At Sr, Ga, Sn1, Sn2 and Sn3, a coarser mesh of k-points may change the gradient by up to a quarter, or by 0.04 × 10²¹ V/m² where it is small."]}, "run_times": {"this_property": ["r²SCAN single point with electric field gradients (10 atoms, 1,620 k-points): 4.0 min on 4 vCPUs (Intel Xeon).", "r²SCAN single point with electric field gradients on a coarser k-mesh as a check (10 atoms, 768 k-points): 62 s on 4 vCPUs (Intel Xeon).", "r²SCAN single point (10 atoms, 384 k-points): 53 s on 4 vCPUs (AMD EPYC).", "Together these used 23 vCPU-minutes."]}}